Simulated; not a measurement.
{"formula": "Zr3Au2", "space_group": "P4/mmm", "property": "optical response and colour of a metal", "method": {"name": "r²SCAN", "program": "dft", "known_error": "In our tests on 21 metals, its reflectance near 633 nm missed the measured one by 4 percentage points in the median, but by 19 to 28 in copper, TiN and AuAl₂, and in an earlier test by 38 in VN."}, "notes": ["The spectrum is that of independent particles, without local fields or spin–orbit coupling. The free electrons' damping isn't calculated, but taken as 0.1 eV. The transitions between bands are smeared by 0.1 eV, and their lifetimes, which would smooth peaks and dips, are left out.", "A reflectance is a flat surface's at normal incidence, and the colour is that of its mirror reflection in daylight. They and ε are means over polarisations. The film is free-standing and has that mean ε, and the sunlight is AM1.5G. The sphere is far smaller than the wavelength, and a value for a range is a mean over photon energy.", "r²SCAN puts the filled d bands of Au too high, so any transitions from them begin too low, in a true metal by some tenths of an eV. These are the figures of the magnetic order that is given, and can change much with that order. The plasma energy and colour can be far off if the moments are false.", "The lowest plasmon is taken as the first energy at which ε₁ rises through zero with an ε₂ under 2, or under 5 if that zero is sharp. The strongest peak of energy loss can lie far higher. Over 8 eV ε₁ often grazes zero, so the plasmon can be many eV wide, and another zero could have counted. Its energy hasn't been tested against measurement."], "caution": "The crystal's structure or ground state is in some doubt; see the notes after the results.", "structure": {"cell": {"a": 3.182, "c": 20.202}, "sites": [["Zr", "1a", 0, 0, 0], ["Zr", "1d", 0.5, 0.5, 0.5], ["Zr", "2g", 0, 0, 0.1945], ["Zr", "2g", 0, 0, 0.3895], ["Au", "2h", 0.5, 0.5, 0.0978], ["Au", "2h", 0.5, 0.5, 0.2931]], "relaxed_in": "r²SCAN", "starting_structure": "a calculated one from the Alexandria database"}, "values": {"unscreened_plasma_energy_of_free_electrons_eV": 4.07, "least_unscreened_plasma_energy_over_polarisations_eV": 3.21, "polarisation_of_plasmon_and_onset": "across c", "lowest_plasmon_eV": 13.31, "interband_onset_eV": null, "reflectance_percent": {"450 nm": 46, "550 nm": 55, "633 nm": 60, "650 nm": 61}, "permittivity_at_633_nm": {"ε1": -6.6, "ε2": 16}, "interband_ε2": {"0.5 eV": 107, "0.75 eV": 64, "1 eV": 36, "1.25 eV": 30, "1.5 eV": 23, "2 eV": 15, "3 eV": 9.9, "5 eV": 8.6}, "plasmonic_quality_−ε1/ε2_at_633_nm": 0.42, "colour_CIELAB": {"L*": 79, "a*": -1, "b*": 8, "C*": 8}, "sunlight_absorbed_by_an_opaque_piece_percent": 36, "daylight_through_a_10_nm_film_percent": 29, "width_of_hyperbolic_range_eV": 0.0, "absorption_of_a_small_sphere_in_water_um2_per_um3": {"400 to 700 nm": 22, "700 to 1350 nm": 4.8}, "mean_interband_ε2_from_800_to_2500_nm": 47}, "ground_state": {"method": "r²SCAN", "program": "dft", "energy_above_hull_meV_per_atom": 78, "magnetic_order": "ferrimagnetic", "kind_of_order_is_decided_in_this_method": false}, "notes_on_the_results": {"notes": ["The free electrons' plasma energy is 4.07 eV (4.4 across c and 3.2 along c). The plasmon is given for light polarised across c, where the crystal conducts best. That polarisation's ε₁ first rises through zero at 3.11 eV, but with an ε₂ of 11 that is too damped to count as a plasmon. The lowest zero that is sharp, or has little loss, is the plasmon at 13.31 eV.", "For light polarised across c, the ε₂ of the transitions between bands is already over 1 at 0.3 eV, the lowest energy that is looked at, so no onset is given. A clear window, in which it stays under 1 just above the plasmon, is looked for only where the plasmon lies under 5 eV.", "At 633 nm, depending on the polarisation, it reflects 61% across c and 57% along c, a contrast of 3 points by the unrounded values.", "The absorption of a small sphere of it in water has no strong, clear peak between 0.5 and 5 eV, but rises to 51 μm² per μm³ by 5 eV. The sphere's plasmon needs ε₁ near −3.5 and a small ε₂.", "From 3.52 eV to 6.77 eV, ε₁ is negative for one polarisation and positive for another, and that is the widest of several such stretches. But to count as hyperbolic it has to be larger in size than ε₂ in both, and no such range is 0.05 eV wide. Within that stretch it comes nearest at 6.20 eV, where ε is −2.0 + 7.2i across c and 2.0 + 8.2i along c.", "The remaining notes are on the crystal's structure and ground state.", "DFT often gives a metal weak moments that the real one lacks, so this one's may not be real."]}, "run_times": {"this_property": ["r²SCAN single point with independent-particle optics (10 atoms, 484 k-points, 242-point k-mesh for the optics, 167 bands, k·p interpolation between the k-points, spin-polarised): 63 s on 16 vCPUs (AMD EPYC)."]}}